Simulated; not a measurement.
{"formula": "TlFe(CO3)2", "space_group": "R-3", "property": "relaxed structure and formation energy", "method": {"name": "r²SCAN+U (U = 2.5 eV on Fe)", "program": "our DFT code", "known_error": "On oxides and halides with a U in our tests, it missed measured formation enthalpies by 0.03 eV per atom and volumes by 1% on average. Its competing phases and elements may have used any of our builds. Put on one zero, their energies agreed within 0.13 meV per atom in nine of ten, but about one magnetic run in fifty ended in another state."}, "notes": ["A learned potential took the relaxation's first steps, and DFT finished it. No distortion of lower symmetry was looked for, except any that an order of spins or orbitals brings, so the crystal may be unstable against one.", "The values with spin–orbit coupling rest on a further run, with no atom moved and the spins started along c. All the others leave it out. In our tests on six compounds, our DFT code and VASP differed by 0.01 eV per atom on average in the coupling's effect on the formation energy.", "The hull is built from a list of measured and predicted phases of these elements, in the same method. Most of those were relaxed by a learned potential and then loosely by DFT, which in a few left the potential's cell as it was.", "The energies of the metals with a U, and of O₂, F₂ and Cl₂, each have a shift that is fitted to measured formation enthalpies.", "Our list of phases has no other structure of this formula, so none was compared.", "A non-collinear magnetic order, of which none was calculated, may be lower.", "Its gap is called direct or indirect in the zone of the magnetic cell, which is twice as large as the crystal's primitive cell and folds its bands.", "In our tests on oxides, the gap in r²SCAN with a U missed measured ones by 0.5 eV on average, and was about as often too wide as too narrow.", "r²SCAN+U can choose the wrong magnetic order, or give one to a crystal that really has none."], "values": {"formation_energy_eV_per_atom": -1.514, "energy_above_hull_meV_per_atom": 0, "band_gap_eV": 2.33, "gap_is_direct": false, "least_direct_gap_eV": 2.39, "density_g_per_cm3": 4.87, "volume_Å3_per_atom": 12.96, "magnetic_order": "antiferromagnetic", "kind_of_order_is_decided_in_this_method": true, "net_moment_μB_per_formula_unit": 0.0, "formation_energy_with_spin_orbit_eV_per_atom": -1.494, "band_gap_with_spin_orbit_eV": 2.32, "dimensions_of_bonding": 3, "is_polar": false, "nearest_neighbours_Å": {"C–O": 1.28, "Fe–O": 2.01, "Tl–O": 2.85}, "neighbours": {"Tl": "6 O at 2.85 Å", "Fe": "6 O at 2.01 Å [FeO₆ octahedron]", "C": "3 O at 1.28 Å", "O": "1 C at 1.28 Å, 1 Fe at 2.01 Å (C–O–Fe 131°) and 1 Tl at 2.85 Å"}, "lowest_mixture_of_other_formulas": [{"formula": "CO2", "space_group": "Pa-3", "share_of_atoms": 0.45, "formation_energy_eV_per_atom": -1.463, "structure_is_from": "the Materials Project"}, {"formula": "Tl2CO3", "space_group": "C2/m", "share_of_atoms": 0.3, "formation_energy_eV_per_atom": -1.3, "structure_is_from": "the Materials Project"}, {"formula": "Fe2O3", "space_group": "R-3c", "share_of_atoms": 0.25, "formation_energy_eV_per_atom": -1.703, "structure_is_from": "the Materials Project"}], "energy_above_that_mixture_meV_per_atom": -39}, "structure": {"cell": {"a": 4.849, "c": 19.102}, "sites": [["Tl", "3a", 0, 0, 0], ["Fe", "3b", 0, 0, 0.5], ["C", "6c", 0, 0, 0.2256], ["O", "18f", 0.0453, 0.4341, 0.8941]], "relaxed_in": "r²SCAN+U (U = 2.5 eV on Fe)", "before_relaxation": {"source": "a guess, made by putting other elements into another crystal's structure, and relaxing or resizing it with learned potentials", "space_group": "R-3", "cell": {"a": 4.832, "c": 19.024}, "sites": [["Tl", "3a", 0, 0, 0], ["Fe", "3b", 0, 0, 0.5], ["C", "6c", 0, 0, 0.2259], ["O", "18f", 0.043, 0.4331, 0.8943]]}}, "notes_on_the_results": {"notes": ["Through its 6 O, Tl shares corners with 6 Fe and 6 C. Through its 6 O, Fe shares corners with 6 Tl and 6 C. Through its 3 O, C shares corners with 3 Tl and 3 Fe.", "The formation energy is relative to hcp Tl, Fe's fitted energy, graphite and O₂'s fitted energy.", "The relaxed crystal is itself among the listed phases, one built by analogy with a form of MgFeC₂O₆.", "Occupations of the d shells' natural orbitals, out of 1 for each spin, with U = 2.5 eV on Fe: Fe, majority 1.00 × 2, 0.99 × 3 and minority 0.24 × 2, 0.09, 0.08 × 2."]}, "run_times": {"relaxation_and_ground_state": ["The learned potential PET-OMat, first guess at the structure, which DFT may not use (10 atoms): 10 s on 4 vCPUs (AMD EPYC).", "Our DFT code, r²SCAN+U single point, 7 runs (spin-polarised): from 7 s (10 atoms, 81 k-points) to 9 s (20 atoms, 49 k-points, light settings) on 4 vCPUs (AMD EPYC), summing to 53 s.", "Our DFT code, r²SCAN+U single point, 2 runs (20 atoms, spin-polarised, light settings): 6 s (54 k-points) and 9 s (64 k-points) on 16 vCPUs (AMD EPYC).", "Our DFT code, r²SCAN+U relaxation, 4 runs (spin-polarised): from 10 s (10 atoms, 81 k-points, 7 steps) to 41 s (20 atoms, 196 k-points, 5 steps) on 16 vCPUs (AMD EPYC), summing to 72 s.", "Our DFT code, r²SCAN+U single point (10 atoms, 81 k-points, light settings): 7 s on 4 vCPUs (AMD EPYC).", "Our DFT code, r²SCAN+U single point with band energies, 4 runs (20 atoms, spin-polarised): from 8 s (24 k-points, bands at 12 k-points) to 33 s (196 k-points, bands at 153 k-points) on 16 vCPUs (AMD EPYC), summing to 86 s.", "Our DFT code, r²SCAN+U+SOC single point with band energies (20 atoms, 24 k-points, bands at 12 k-points): 21 s on 16 vCPUs (AMD EPYC).", "Together these used 56 vCPU-minutes."]}}